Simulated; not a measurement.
{"formula": "LaZrNi10", "space_group": "Pmmm", "property": "magnetic ground state among collinear orders", "method": {"name": "r²SCAN", "program": "dft", "known_error": "On metals of V to Ni other than oxides and halides in our tests, it told rightly whether a magnet has a net moment or is an antiferromagnet in 82 of 96, made strong magnets' net moments 14% too large on average, and gave moments to 13 of 22 that have no magnetic order. Its competing phases and elements may have used any of our builds. Put on one zero, their energies agreed within 0.13 meV per atom in nine of ten, but about one magnetic run in fifty ended in another state."}, "notes": ["The moments are spins alone, and a site's is that within a sphere whose radius is about 0.4 of its atom's shortest bond.", "A label such as Ni1 counts that element's sites, in the structure's order.", "Moments that are too large can reverse the polarisation's sign, as they do in iron.", "In our tests r²SCAN made most magnetic metals' net moments too large, a few by over half. A weak moment can be several times too large, and even a large one may not be real."], "caution": "Some of these results are doubtful; see the notes after them.", "structure": {"cell": {"a": 3.927, "b": 4.816, "c": 8.4}, "sites": [["La", "1a", 0, 0, 0], ["Zr", "1g", 0, 0.5, 0.5], ["Ni", "1d", 0.5, 0, 0.5], ["Ni", "1f", 0.5, 0.5, 0], ["Ni", "2q", 0, 0, 0.3429], ["Ni", "2r", 0, 0.5, 0.1809], ["Ni", "4v", 0.5, 0.2569, 0.2623]], "relaxed_in": "r²SCAN", "starting_structure": "a calculated one from the Alexandria database"}, "values": {"magnetic_order": "ferromagnetic", "kind_of_order_is_decided_in_this_method": true, "net_moment_μB_per_formula_unit": 3.26, "magnetisation_T": 0.24, "site_moments_μB": {"La": -0.07, "Zr": -0.11, "Ni1": 0.5, "Ni2": 0.41, "Ni3": 0.33, "Ni4": 0.34, "Ni5": 0.46}, "spin_polarisation_at_fermi_level_percent": -49, "list_of_orders": [{"order": "parallel spins", "energy_meV_per_magnetic_atom": 0}, {"order": "spins opposed in all of the Ni1–Ni1 pairs at 3.93 Å (0.2 μB on only half of the Ni)", "energy_meV_per_magnetic_atom": 22}, {"order": "spins opposed in none of the Ni1–Ni1 pairs at 3.93 Å, all of the Ni1–Ni4 pairs at 4.10 Å and all of the Ni1–Ni2 pairs at 4.84 Å (0.2 μB on only 1/5 of the Ni)", "energy_meV_per_magnetic_atom": 23}]}, "ground_state": {"method": "r²SCAN", "program": "dft", "energy_above_hull_meV_per_atom": 20}, "notes_on_the_results": {"notes": ["By their coarse meshes of k-points, the list's energies can be several meV off.", "The polarisation is averaged over about 0.1 eV, and is negative since it favours the minority spin.", "This is the lowest state found from 34 collinear starts. The list's distances and energies, per Ni, are from rougher runs with fewer k-points, on the structure relaxed from parallel spins. With the full k-points, and relaxed only where that promised a gain, the best other state lies 22 meV per Ni higher. The list leaves out further states, from +23 up."]}}